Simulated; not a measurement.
{"formula": "LaMgGeBr", "space_group": "R-3m", "property": "relaxed structure and formation energy", "method": {"name": "r²SCAN+rVV10", "program": "dft", "known_error": "On layered crystals in our tests, it missed measured formation enthalpies by 0.08 eV per atom and volumes by 1.9% on average. Its competing phases and elements may have used any of our builds. Put on one zero, their energies agreed within 0.13 meV per atom in nine of ten, but about one magnetic run in fifty ended in another state."}, "notes": ["The hull is built from a list of measured and predicted phases of these elements, in the same method. Most of those were relaxed by a learned potential and then loosely by DFT, which in a few left the potential's cell as it was.", "Our list of phases has no other structure of this formula, so none was compared."], "caution": "Some of these results are doubtful; see the notes after them.", "structure": {"cell": {"a": 4.45, "c": 40.224}, "sites": [["La", "6c", 0, 0, 0.0866], ["Mg", "6c", 0, 0, 0.3104], ["Ge", "6c", 0, 0, 0.3797], ["Br", "6c", 0, 0, 0.2029]], "relaxed_in": "r²SCAN+rVV10", "before_relaxation": {"source": "a calculated one from the Alexandria database", "space_group": "R-3m", "cell": {"a": 4.479, "c": 42.379}, "sites": [["La", "6c", 0, 0, 0.0826], ["Mg", "6c", 0, 0, 0.3112], ["Ge", "6c", 0, 0, 0.3778], ["Br", "6c", 0, 0, 0.2091]]}}, "values": {"formation_energy_eV_per_atom": -1.256, "energy_above_hull_meV_per_atom": 0, "cohesive_energy_eV_per_atom": 4.15, "band_gap_eV": 1.09, "gap_is_direct": false, "least_direct_gap_eV": 1.31, "density_g_per_cm3": 4.56, "volume_Å3_per_atom": 28.74, "magnetic_order": "none", "dimensions_of_bonding": 2, "is_polar": false, "nearest_neighbours_Å": {"Mg–Ge": 2.74, "La–Ge": 3.04, "La–Br": 3.12}, "neighbours": {"La": "3 Ge at 3.04 Å and 3 Br at 3.12 Å", "Mg": "4 Ge (3 at 2.74 and 1 at 2.79 Å) and 3 Mg at 3.16 Å", "Ge": "4 Mg (3 at 2.74 and 1 at 2.79 Å) and 3 La at 3.04 Å", "Br": "3 La at 3.12 Å [BrLa₃ trigonal pyramid]"}, "shortest_distances_of_other_pairs_Å": {"La–Mg": 3.63}, "lowest_mixture_of_other_formulas": [{"formula": "La4Mg7Ge6", "space_group": "C2/m", "share_of_atoms": 0.354, "formation_energy_eV_per_atom": -0.669}, {"formula": "LaBr3", "space_group": "P6_3/m", "share_of_atoms": 0.333, "formation_energy_eV_per_atom": -2.301, "structure_is_from": "the Materials Project"}, {"formula": "La4Mg5Ge6", "space_group": "Cmc2_1", "share_of_atoms": 0.312, "formation_energy_eV_per_atom": -0.752}], "energy_above_that_mixture_meV_per_atom": -17}, "notes_on_the_results": {"notes": ["DFT reaches this structure both by itself and after a learned potential has taken the relaxation's first steps. No distortion of lower symmetry was looked for, except any that an order of spins or orbitals brings, so the crystal may be unstable against one.", "Through its 3 Br, La shares corners with 6 La (La–Br–La 91°). That count leaves out Mg and Ge.", "The strongest bonds, judged by their lengths, form layers, and the shortest contact between those is Br–Br at 3.89 Å.", "The formation energy is relative to double hcp La, hcp Mg, diamond Ge and solid Br₂.", "No moments survive from a start with parallel spins.", "The band gap is indirect, from Γ to the zone-boundary point k = (0.5, 0, 0.5). The least direct gap lies at the zone-boundary point k = (0.5, 0, 0.5). Here k is in the reciprocal axes of the conventional cell.", "At its size, the gap in r²SCAN+rVV10 is typically 20 to 40% too narrow, by our tests, and can be under half the real one."]}, "run_times": {"relaxation_and_ground_state": ["The learned potential PET-MAD, first guess at the structure, which DFT may not use (8 atoms): 14 s on 4 vCPUs (AMD EPYC).", "r²SCAN+rVV10 single point, 2 runs (8 atoms, 49 k-points, spin-polarised): 11 s each on 4 vCPUs (AMD EPYC).", "r²SCAN+rVV10 relaxation, 2 runs (8 atoms): 14 s (25 k-points, 6 steps) and 16 s (49 k-points, 7 steps) on 4 vCPUs (AMD EPYC).", "r²SCAN+rVV10 relaxation (8 atoms, 196 k-points, 4 steps): 10 s on 16 vCPUs (AMD EPYC).", "r²SCAN+rVV10 single point with band energies, 2 runs (8 atoms, 49 k-points): 12 s (bands at 42 k-points) and 15 s (bands at 40 k-points) on 4 vCPUs.", "Together these used 8.9 vCPU-minutes."]}}